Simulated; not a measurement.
{"formula": "HfPdAu", "space_group": "C2/m", "property": "orbital make-up of the electronic states", "method": {"name": "r²SCAN, with Löwdin's projections of the states", "program": "our DFT code", "known_error": "In our tests on 61 crystals, our DFT code and VASP agreed within 0.05 eV on a centre and 1 point on a share nine times in ten, but another choice of orbitals often changes a share by 10 to 60% of itself, and typically moves a centre by 0.1 eV, or by 0.3 for an early metal's d and 0.7 for a metal's p."}, "notes": ["Our DFT code projects the states on free atoms' orbitals, made orthogonal by Löwdin's method, and our own script averages over energy, so counts and shares are approximate.", "A shell's centre is the mean energy of the middle 80% of its filled states, over all its element's atoms, and its marks are the means around their 10% and 90% points. Its count includes its share of the bonds, so a formally empty shell has one too.", "Energies are from the Fermi level, and states are counted down to −12 eV, or −17 for Hf 5d. A shell may have gaps between its marks, so its centre is a mean and needn't be a level. Weight in a distant band can pull a mark far out, and the centre too.", "Densities of states are of both spins, and are converged to about 5%, except beside narrow peaks and in dips. Those at the Fermi level are averaged over about 0.1 eV, so beside a steep edge they take in its tail.", "The rest of the states lies in shells that aren't named, such as most elements' outer s, or in no orbital, as between the atoms. Most metals' empty p shells aren't projected on, so their neighbours' counts and shares take in part of that weight.", "These states are calculated without spin–orbit coupling, which would split Au 5d and Hf 5d."], "structure": {"cell": {"a": 9.318, "b": 3.497, "c": 6.957, "beta": 111.69}, "sites": [["Hf", "2a", 0, 0, 0], ["Hf", "2c", 0, 0, 0.5], ["Pd", "4i", 0.3402, 0, 0.1687], ["Au", "4i", 0.3339, 0, 0.6713]], "relaxed_in": "r²SCAN", "starting_structure": "a calculated one from the Alexandria database"}, "values": {"filled_shells": {"Hf 5d": {"electrons_per_atom": 3.0, "centre_eV": -3.04, "lower_mark_eV": -6.3, "upper_mark_eV": -0.6}, "Pd 4d": {"electrons_per_atom": 9.2, "centre_eV": -3.33, "lower_mark_eV": -5.2, "upper_mark_eV": -2.1}, "Au 5d": {"electrons_per_atom": 9.5, "centre_eV": -5.46, "lower_mark_eV": -6.6, "upper_mark_eV": -3.4}}, "states_at_the_fermi_level_per_eV_per_atom": 0.31, "mean_states_per_eV_per_atom_in_ranges_from_the_fermi_level": {"−1.5 to 0 eV": 0.42, "−0.3 to 0 eV": 0.3, "0 to 0.3 eV": 0.35, "0 to 1.5 eV": 0.39}, "shares_at_the_fermi_level_percent": {"Hf 5d": 52, "Pd 4d": 9, "Au 5d": 4, "the rest": 34}, "states_at_the_fermi_level_per_eV_per_atom_of_its_element": {"Hf 5d": 0.48, "Pd 4d": 0.083, "Au 5d": 0.04}}, "ground_state": {"method": "r²SCAN", "program": "our DFT code", "energy_above_hull_meV_per_atom": 12, "magnetic_order": "none"}, "notes_on_the_results": {"notes": ["Within 1.5 eV of the Fermi level the density of states, per eV and atom and averaged over about 0.1 eV, is highest (0.66) at the upper end of that range. Within 1.5 eV of the Fermi level it is lowest (0.21) at +0.55 eV.", "The remaining notes are on the crystal's structure and ground state.", "The crystal lies 12 meV per atom above another structure of this formula, one from OQMD in space group I4mm."]}, "run_times": {"this_property": ["Our DFT code, r²SCAN single point with density of states (6 atoms, 726 k-points, 4,000-point k-mesh for the density of states): 86 s on 16 vCPUs (Intel Xeon)."]}}